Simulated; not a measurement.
{"formula": "C9H7Mo2N7O6", "space_group": "P-1", "property": "band gap", "method": {"name": "HSE06, without phonons or spin–orbit coupling, but for the values that name the coupling", "program": "dft", "known_error": "In our tests on 25 oxides of early transition metals to which it gave 2 to 4 eV, HSE06 missed the measured gap, mostly an edge of absorption, by 0.4 eV on average, and was usually too wide."}, "values": {"band_gap_eV": 3.0, "gap_type": "direct", "valence_top_at": "Γ", "conduction_bottom_at": "Γ", "least_direct_gap_eV": 3.0, "band_gap_with_spin_orbit_eV": 3.0}, "structure": {"cell": {"a": 7.145, "b": 7.221, "c": 13.326, "alpha": 87.33, "beta": 80.65, "gamma": 87.33}, "sites": [["Mo", "2i", 0.1836, 0.1204, 0.4323], ["Mo", "2i", 0.2036, 0.6178, 0.462], ["C", "2i", 0.0335, 0.3173, 0.746], ["C", "2i", 0.1669, 0.265, 0.9502], ["C", "2i", 0.2551, 0.281, 0.0346], ["C", "2i", 0.2658, 0.1348, 0.6804], ["C", "2i", 0.2768, 0.2245, 0.8571], ["C", "2i", 0.4418, 0.7937, 0.0667], ["C", "2i", 0.4523, 0.257, 0.0262], ["C", "2i", 0.449, 0.7141, 0.889], ["C", "2i", 0.4719, 0.1899, 0.8489], ["O", "2i", 0.0976, 0.381, 0.4427], ["O", "2i", 0.1295, 0.8732, 0.495], ["O", "2i", 0.1508, 0.0789, 0.3124], ["O", "2i", 0.3119, 0.557, 0.5642], ["O", "2i", 0.3813, 0.6423, 0.3624], ["O", "2i", 0.4222, 0.1304, 0.4254], ["N", "2i", 0.0133, 0.2901, 0.6521], ["N", "2i", 0.16, 0.1761, 0.6109], ["N", "2i", 0.192, 0.2212, 0.7675], ["N", "2i", 0.2195, 0.6934, 0.8061], ["N", "2i", 0.2579, 0.7375, 0.8946], ["N", "2i", 0.3838, 0.6458, 0.7512], ["N", "2i", 0.4688, 0.3444, 0.2017], ["H", "2i", 0.0137, 0.2823, 0.9591], ["H", "2i", 0.0571, 0.5935, 0.2026], ["H", "2i", 0.1697, 0.3091, 0.1077], ["H", "2i", 0.2901, 0.8199, 0.0723], ["H", "2i", 0.391, 0.0441, 0.67], ["H", "2i", 0.3916, 0.6047, 0.6775], ["H", "2i", 0.4423, 0.843, 0.2231]], "relaxed_in": "r²SCAN+rVV10", "starting_structure": "a measured one from the Crystallography Open Database"}, "ground_state": {"method": "r²SCAN+rVV10", "program": "dft", "energy_above_hull_meV_per_atom": 240, "band_gap_eV": 2.3, "magnetic_order": "none"}, "notes_on_the_results": {"notes": ["Spin–orbit coupling doesn't change the gap in r²SCAN on this structure, and so is taken not to change HSE06's."]}, "run_times": {"this_property": ["HSE06 single point with band energies (62 atoms, 18 k-points, bands at 9 k-points): 59 s on 32 vCPUs (AMD EPYC).", "r²SCAN single point, 2 runs (62 atoms): 11 s (16 k-points) and 26 s (72 k-points) on 16 vCPUs (AMD EPYC).", "r²SCAN single point with band energies, 2 runs (62 atoms, 16 k-points): 31 s (bands at 32 k-points) and 33 s (bands at 94 k-points) on 16 vCPUs (AMD EPYC).", "r²SCAN+SOC single point with band energies (62 atoms, 16 k-points, with a search for the band edges over many further k-points): 42 s on 16 vCPUs (AMD EPYC).", "Together these used 70 vCPU-minutes.", "Of these, the runs added for a study of the band edges with spin–orbit coupling (methods run: r²SCAN, r²SCAN+SOC) used 38 vCPU-minutes.", "A calculation may also rest on runs that weren't added for it."]}}